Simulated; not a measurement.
{"formula": "Y3RhPd2", "space_group": "P4/mmm", "property": "electric field gradients and quadrupole couplings", "method": {"name": "r²SCAN", "program": "dft", "known_error": "In our tests on 74 crystals, 83 quadrupole couplings of various elements lay typically 10% from the measured ones, and within 25% four times in five, though small ones can be far off."}, "caution": "Some of these results are doubtful; see the notes after them.", "structure": {"cell": {"a": 3.46, "c": 10.482}, "sites": [["Y", "1a", 0, 0, 0], ["Y", "2g", 0, 0, 0.3391], ["Rh", "1d", 0.5, 0.5, 0.5], ["Pd", "2h", 0.5, 0.5, 0.1678]], "relaxed_in": "r²SCAN", "starting_structure": "a calculated one from the Alexandria database"}, "values": {"sites": null}, "ground_state": {"method": "r²SCAN", "program": "dft", "energy_above_hull_meV_per_atom": 20, "magnetic_order": "none"}, "notes_on_the_results": {"notes": ["The gradients are for atoms at rest. Vzz is the tensor's principal value of largest size, in 10²¹ V/m², and η its asymmetry. C_Q is the size of eQVzz/h, for ¹⁰⁵Pd, which has spin 5/2 and Q = +660 mb (Stone, IAEA, INDC(NDS)-0833, 2021). A site's number counts its element's sites in the structure's order. None is given as a value, since a gradient at Pd didn't settle.", "The gradient at Pd didn't settle, since its Vzz of about −0.27 changes by 0.28 on a coarser mesh of k-points.", "Vzz at other sites: Y1 −0.67, Y2 −0.31, Rh +1.01. Vzz at Y1 is unsure, since it changes much with the k-points.", "At another element's site that isn't called unsure, a coarser mesh of k-points may change the gradient by up to a quarter, or by 0.04 × 10²¹ V/m² where it is small."]}, "run_times": {"this_property": ["r²SCAN single point with electric field gradients (6 atoms, 3,240 k-points): 7 s on 16 vCPUs (AMD EPYC).", "r²SCAN single point with electric field gradients (6 atoms, 1,452 k-points): 23 s on 4 vCPUs (Intel Xeon).", "Together these used 3.4 vCPU-minutes."]}}